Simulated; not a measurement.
{"film": "RuSi", "face": "CsCl-type RuSi(110)", "precursor": "Ru(dmbd)(CO)3", "co_reactants": ["SiHCl3", "H2"], "abbreviations": {"dmbd": "2,3-dimethylbutadiene, C6H10"}, "about": "A calculated cycle of thermal atomic layer deposition (ALD), in growth on one face of the film itself, so it says nothing of nucleation on another material. Its values are calculated, and use a measurement only where they say so. The precursor and the process may never have been tried, and volatility wasn't calculated. * marks an adsorbed species, (g) a gas and (s) a solid. Formulas show which atoms are joined, and no multiple bonds.", "caveat": "In rev-vdW-DF2's tests of this slab with Cl, CO and an adatom, a finer k-mesh than the energies' moved an energy of adsorption by up to 0.03 eV (1.5%), a wider cell (where the site was the same) by 0.02 eV (1.1%), and more held layers by 0.04 eV (2.2%), where the percentages are of those energies' mean size. The film is taken to be this form of the crystal, though it may grow in another, or be amorphous.", "series": ["Thermal ALD on CsCl-type RuSi(110) with SiHCl3 and then H2, in which the metal's precursor changes", "Thermal ALD on CsCl-type RuSi(110) from Ru(dmbd)(CO)3, in which the co-reactant changes", "Thermal ALD from Ru(dmbd)(CO)3 and SiHCl3 and then H2, in which the film or its face changes"], "conditions": "Ru(dmbd)(CO)3 at 10 Pa for 2 s, then SiHCl3 at 100 Pa for 10 s, then H2 at 100 Pa for 10 s, each followed by 5 s in vacuum.", "method": {"slab": "The slab was cut from the crystal at rev-vdW-DF2's lattice (a = 2.931 Å), and is 6.3 Å thick, with its lowest 50% of atoms held and Ru and Si outermost. In rev-vdW-DF2 it had the lowest surface energy of 8 endings of 5 low-index faces that aren't polar, each in its smallest cell, at chemical potentials midway between those of the film's equilibria with its two neighbouring solids.", "dft": "Plane-wave PAW DFT in our DFT code. Each adsorbed fragment and each step was calculated alone on a slab about 11 to 14 Å wide. Learned potentials proposed poses and paths, and rev-vdW-DF2 gave the structures and the adsorbates' harmonic vibrations. r²SCAN+rVV10, optB88-vdW and RPBE are single points on those. optB88-vdW is close kin to rev-vdW-DF2, so their agreement shows little. RPBE has no dispersion, and can leave a molecule unbound on those structures, which acts as a false barrier to its landing, so its kinetics means little for bulky precursors.", "network": "The steps were listed by rule: the loss of each ligand, the scissions of small fragments, chosen transfers of H and of ligands, and the ways to volatile products. A step outside that list may be faster. A metal complex or silane that any of our cycles doses is taken only in the pose in which it lands, even where a step makes it on the face. Some have a form that is lower by 0.2 to about 2 eV, so such a step can be far too slow. A larger ligand breaks down only by the one or two routes that a rough search with the learned potential PET-MAD found easiest, and takes H in one order. That choice matters: for one Ru precursor, adding other cycles' carbon fragments cut the growth 7 to 600 times, and the precursor's own deposition thousands of times.", "rates": "Harmonic transition-state theory, on the adsorbates' own modes less a saddle's lowest, with those under 50 cm⁻¹ raised to that, and ideal gases with their full entropy. There's no tunnelling, and equivalent paths count once. Diffusion and a molecule's landing in its adsorbed state are assumed to have no barrier. An atom joins or leaves a solid, with no barrier, as a bare adatom. On a flat face a lone one usually lies well above the solid, so the last ligand may leave more easily at a real step or island. A metal atom can also do so with one of the face's O, as at a kink, and in a further run with one halogen. Either can give etching, which may or may not be real. Where DFT's layers of a compound film's own elements, or of Al or Zn, gather into islands, atoms also pass straight between those and the solids, which can speed etching as well as growth, though a step's values are a lone adatom's. Other atoms first have to leave theirs.", "simulation": "Our own mean-field rate equations, with 15 sites a nm² and nothing fitted to measurements, ran from the clean face for up to 100 cycles. Residues can go on building up for thousands, so even a growth that isn't marked as still changing may later fall, or stop. By-products never return, one with a metal, Si or B but no C or H leaves no faster than its vapour pressure in that functional allows (where it isn't also a reactant, and the calculated solids and 100 Pa of O2 can make it up; RPBE's is often many powers of ten above the others', and can give false etching), and the face keeps its structure. In a cycle, residues stay on top and block the face, and a solid that their chemical potentials favour is only noted. The precursor was also run by itself, on the steps that all its cycles on this face share, and once more with its metal's carbides, nitrides, oxides and phosphides free to grow and one atomic layer of the film within reach. Any carbon of its own can also become graphite, with no barrier, in a third such run, and in no other. In those three its own O, and its N except on a nitride, are crowded as its other fragments are. No other solid has a surface of its own, so the model can miss the growth of an oxide that ends a real window. The cycles ended sooner only where they repeated exactly, or were very slow to integrate. Any others are marked as still changing if their deposit varied by over 5% plus 0.005 atoms a nm² in the last 30, unless they swing. A swing's mean can depend on the time steps. The metal and each calculated compound of the film's two elements can grow, with no barrier to nucleation or to mixing, though a bare metal atom reaches a compound only through its pure solid, and one atomic layer of the earlier film can react in each cycle, or in the whole of a reactant's run by itself. Many windows rest on that depth. Si or B that nothing takes up stays adsorbed, so its dose limits itself by assumption. Bare foreign adatoms that are under 1e-20 a site name no solid, unless the face also holds islands of them, or bare carbon chains. A gas whose solids weren't calculated is assumed to have another halide's vapour pressure: RuCl3 takes RuI3's. In rev-vdW-DF2 at 300 °C, 37 pairs of one metal's like chlorides, bromides and iodides, of which at least one was under 100 Pa, differed by a mean 0.8 powers of ten (6% of the free energy of vaporisation), and Mo's and Rh's fluorides by up to 4.", "crowding": "A fragment's binding weakens as in DFT's layers of it, or of one with the same two or more atoms other than H, and steeply beyond the densest, which a small cell can make too sharp for a large ligand. Any other, and NH3, is raised by the layer's spreading pressure times its van der Waals footprint, and if it's volatile by at most its binding. Any attraction in DFT's layers is left out, unless single atoms gather into islands. A gas with a calculated vapour pressure counts as volatile above 1e-4 Pa, a sharp switch that can itself start or stop the growth. Only this cycle's own layers lend their curves, so another cycle on this face may crowd the same fragment differently. A molecule that may lie on top of the layer takes almost no room, so one that evaporates slowly can pile up past a layer. A metal complex's saddle is raised as its reactants are, and any other by the mean of its two sides. There are no hydrogen bonds between unlike species, so NH3 and H2O are hindered too much. In 5678 of our rev-vdW-DF2 calculations of a fragment or a saddle in a layer of another, made after this rule was chosen, the mean rise was 0.52 eV, and 0.80 eV by this rule, whose mean error was 0.50 eV (77% of the rises' mean size). 40% of those layers were of O, CO, Cl or F, and 75% on pure metals. A full layer can jam, since a step's products need their whole size in it, which can give a false lack of growth. Growth can be very sensitive to those sizes: making one residue 7% smaller cut one cycle's a hundredfold, and giving fragments that differ only in H their own sizes, in place of one, moved some onsets by over 200 K, in several functionals alike. The model also assumes that H crowds only H, that bare metal atoms crowd only each other, that a co-reactant's own O, N, halogen, Si, B, Al or Zn species crowd only each other (but for O beside a halide or oxide precursor), and that all the rest crowd each other. In DFT's layers those groups do crowd each other. The assumption stands in for a real layer's defects and for reactions on top of it, so the groups' amounts can add up to more than a real face holds. One further run has a single group. Where a layer was calculated in two cells, and its lone fragment binds more strongly in the wider one than in the narrower, that gain is left out, as is any smaller repulsion."}, "checks_against_measurements": ["This model missed our pass mark against published processes (70% of each outcome right, and temperatures within 50 K, better than guessing their median and 75% in order). So did an earlier version, whose cases guided its changes. It ran at its own doses, on flat faces, and is fitted to no case, but wasn't built blind to any. Growth counted, self-limited or not, at any temperature that the paper tried, unless one foreign solid stayed favoured. The figures are rev-vdW-DF2's. Its new cases are too few for a pass. Of 6 processes that grew the metal, it grew it in 3, but all of those are just old cases with one more dose. In 6 that grew an oxide or a nitride, it grew no metal, but nothing else either. For 7 precursors, its temperatures of decomposition were a mean 219 K from the published ones (42% of the absolute temperature; +162 K with its sign), or 120 K (23%; +40 K) if their carbon can become graphite, against 85 K for guessing their median. Many of the published ones are only upper bounds, and one is disputed. On the old cases, which are no test of the changes, it grew the metal in 19 of the 24 that did (RPBE in 4, and rev-vdW-DF2 in 2 if every adsorbate crowds every other), and wrongly in 3 of the 11 that didn't. It was off by 78 K (16%; +58 K) in 18 lowest reported temperatures of growth, against 47 K for guessing, and by 267 K (50%; +255 K) in 8 of decomposition, or 126 K (24%; +37 K) with graphite, against 86 K. Temperatures outside 50 to 650 °C count as those ends, and without graphite 9 of the 15 precursors didn't decompose below 650 °C. Most of the processes that grew the metal burn the ligands of Ru, Rh or Ir, and none confirms the model's growth from a chloride, or of a silicide or an aluminide.", "Against the tabulated enthalpies of 26 whole reactions of 12 precursors (halides, carbonyls and RuO₄), for each molecule of precursor, the mean absolute error was 1.57 eV (47% of the mean size) in rev-vdW-DF2, 1.59 (47%) in r²SCAN+rVV10, 1.94 (57%) in optB88-vdW and 1.76 (52%) in RPBE. Every one was too far uphill in every method, so the methods' spread doesn't show this error. VASP repeated three of them in all but RPBE, and was a further 0.05 to 0.36 eV uphill (2% to 13% of the error). In rev-vdW-DF2, 93 differences between them of over 0.3 eV (5.1 on average) were 15% off, and 95% had the right sign. So rev-vdW-DF2 missed our pass mark (0.5 eV and 15%). For 3 that burn two precursors' ligands, the mean absolute error was 5.53 eV (8.9% of the mean size) in rev-vdW-DF2, 4.46 (7.1%) in r²SCAN+rVV10, 5.67 (9.1%) in optB88-vdW and 4.88 (7.8%) in RPBE. So rev-vdW-DF2 missed our pass mark (the same).", "Against 15 barriers of small molecules on Ru, Rh, Ir and NiAl, derived from measurements (three are those of functionals that match molecular beams, one of them RPBE), the mean absolute error was 0.41 eV (46% of the mean size) in rev-vdW-DF2, 0.50 (55%) in r²SCAN+rVV10, 0.35 (39%) in optB88-vdW and 0.16 (18%) in RPBE. On average rev-vdW-DF2 put the 7 from the gas 0.56 eV (77%) too low, the 5 splittings on the surface 0.29 eV (31%) too low and the 3 recombinations 0.28 eV (22%) too high. In rev-vdW-DF2, 29 differences between them of over 0.2 eV (0.87 on average) were 58% off, and 86% had the right sign. So rev-vdW-DF2 missed our pass mark (0.2 eV and 25%, with differences under 50% off and 85% right in sign). RPBE met it. Trends between faces are barely tested. No measured case had a halogen, a precursor or a large ligand, or was on Mo or a silicide.", "Against 9 binding energies of H, O and small molecules on Ru, Rh and Ir, derived from measurements, the mean absolute error was 0.33 eV (29% of the mean size) in rev-vdW-DF2, 0.49 (43%) in r²SCAN+rVV10, 0.33 (29%) in optB88-vdW and 0.29 (25%) in RPBE. In rev-vdW-DF2, all of them were too strong. RPBE's error is mostly that of NH₃ and two alkanes, which it binds too weakly or not at all. In rev-vdW-DF2, 7 differences between them of over 0.2 eV (0.61 on average) were 25% off, and 100% had the right sign. So rev-vdW-DF2 missed our pass mark (0.2 eV and 25%, with differences under 50% off and 85% right in sign). Trends between faces are barely tested. No measured case had a halogen, a precursor or a large ligand, or was on Mo or a compound."], "this_network": {"fragments": 91, "steps": {"with a saddle": 121, "with no saddle on their lowest proposed path": 1, "with an estimated top": 5, "dropped, since a fragment of theirs falls apart by itself": 1}, "layers": 17}, "how_steps_are_given": "Each functional's list is the reaction energy and the barrier (electronic, in eV), and log10 of the rate constant per second at 200, 300 and 400 °C. All are for the bare face, and count from reactants that lie apart, so crowding changes them. A rate is the constant times each reactant's coverage, and a landing's is for one site at its dose's pressure. The bonds and the prefactor are rev-vdW-DF2's, and the prefactor goes with the electronic barrier at 300 °C. The lists of fastest steps rank only scissions, chosen transfers and desorption, and not additions or most other reverse steps, which may be faster.", "cycle": {"simulation": "rev-vdW-DF2's at 375 °C", "outcome": "self-limited growth, with solid C favoured; a dose converts or removes nearly all of the main solid within reach, so the amounts may depend on that assumed depth", "its last cycle's balance for each Ru atom, to two figures, without traces but with side reactions, which an endless supply of gas can make huge": "Ru(dmbd)(CO)3(g) + 820 SiHCl3(g) → 0.26 Ru2Si3(s) + 0.47 RuSi(s) + 0.12 dmbd(g) + 210 SiCl4(g) + 0.1 CH3CHCH2(g) + 0.18 CH3CCH(g) + 610 SiCl2(g) + 0.87 C2H4(g) + 1.3 C2H2(g) + 3 CO(g) + 210 H2(g) + 400 HCl(g)", "route": "One closed route along that cycle's net flows, for one unit of Ru2Si3. Others run beside it, so its net reaction needn't be the balance. On balance this route takes up no H2.", "net": {"reaction": "2 Ru(dmbd)(CO)3(g) + 3 SiHCl3(g) → Ru2Si3(s) + 6 C2H2(g) + 6 CO(g) + H2(g) + 9 HCl(g)", "electronic energy, and free energy at 200, 300 and 400 °C with each gas at 1 bar, in eV": {"rev-vdW-DF2": [24.78, 11.33, 8.89, 6.45], "r²SCAN+rVV10": [26.52, 13.07, 10.63, 8.19], "optB88-vdW": [25.01, 11.56, 9.12, 6.68], "RPBE": [22.58, 9.13, 6.69, 4.25]}, "agreement": "The functionals agree on the sign at 300 °C, where they differ by up to 3.94 eV, or 45% of its mean size.", "by_other_methods": {"about": "Enthalpy at 298 K, partly from measurement. The gases and the solid's free atoms are in each method, in Gaussians, with rev-vdW-DF2's vibrations. The atoms condense by their elements' measured enthalpies of sublimation (CRC Handbook, 2000), and a compound forms from its elements in rev-vdW-DF2. It has no spin–orbit coupling, whose lowering of a heavy atom would put deposition further downhill. No rate or simulation uses it. Against the tabulated enthalpies of 12 reductions of gaseous halides and oxides by H₂, the mean absolute error was 0.46 eV (20% of the mean size) in ωB97M-V, 0.55 (23%) in ωB97M(2) and 0.35 (15%) in CCSD(T). So ωB97M-V missed our pass mark (0.5 eV and 15%). On the 26 reactions by which the slabs' methods were checked, the mean absolute error was 0.72 eV (21% of the mean size) in ωB97M-V, 0.85 (25%) in ωB97M(2) and 0.32 (9.4%) in CCSD(T). On the 3 that burn ligands, the mean absolute error was 1.68 eV (2.7% of the mean size) in ωB97M-V, 1.68 (2.7%) in ωB97M(2) and 0.32 (2.1%) in CCSD(T) (on the 1 that gave a value). No scored case had Rh or Ir.", "enthalpy_at_25_°C_eV": {"CCSD(T)": 20.4, "ωB97M-V": 20.46, "ωB97M(2)": 21.92}}}, "doses": [{"dose": "Ru(dmbd)(CO)3", "sum": "2 Ru(dmbd)(CO)3(g) → 2 Ru(CH3C(CH)C(CH2)CH3)* + 6 CO(g) + H2(g)", "steps": [{"step": "Ru(dmbd)(CO)3(g) → Ru(dmbd)(CO)3*", "times": "2", "rev-vdW-DF2": [-0.8, 0.0, 3.7, 3.7, 3.6], "r²SCAN+rVV10": [-1.0, 0.0, 3.7, 3.7, 3.6], "optB88-vdW": [-0.89, 0.0, 3.7, 3.7, 3.6], "RPBE": [0.55, 0.55, -7.1, -6.0, -5.1]}, {"step": "Ru(dmbd)(CO)3* → Ru(dmbd)(CO)2* + CO*", "times": "2", "note": "Its top isn't a converged saddle, but is held where a learned potential's was.", "rev-vdW-DF2": [-2.07, 0.0, 13.0, 13.1, 13.1], "r²SCAN+rVV10": [-2.14, 0.0, 13.0, 13.1, 13.1], "optB88-vdW": [-1.94, 0.0, 13.0, 13.1, 13.1], "RPBE": [-1.48, 0.19, 8.8, 9.2, 9.4], "log10_prefactor": 13.1}, {"step": "Ru(dmbd)(CO)2* → Ru(dmbd)(CO)* + CO*", "times": "2", "rev-vdW-DF2": [-0.5, 0.12, 11.2, 11.4, 11.6], "r²SCAN+rVV10": [-0.56, 0.13, 11.1, 11.3, 11.5], "optB88-vdW": [-0.48, 0.11, 11.4, 11.6, 11.7], "RPBE": [-0.71, 0.17, 10.7, 11.0, 11.3], "bonds_at_the_saddle": "Ru–C 2.42 Å", "log10_prefactor": 12.5}, {"step": "Ru(dmbd)(CO)* → Ru(dmbd)* + CO*", "times": "2", "rev-vdW-DF2": [0.16, 0.6, 6.4, 7.5, 8.2], "r²SCAN+rVV10": [0.13, 0.64, 6.0, 7.1, 8.0], "optB88-vdW": [0.11, 0.56, 6.8, 7.8, 8.6], "RPBE": [0.12, 0.7, 5.3, 6.6, 7.5], "bonds_at_the_saddle": "Ru–C 2.58 Å", "log10_prefactor": 12.8}, {"step": "Ru(dmbd)* → Ru(CH3C(CH)C(CH2)CH3)* + H*", "times": "2", "rev-vdW-DF2": [0.6, 1.06, 3.3, 5.0, 6.2], "r²SCAN+rVV10": [0.66, 1.11, 2.7, 4.5, 5.8], "optB88-vdW": [0.72, 1.21, 1.7, 3.7, 5.1], "RPBE": [0.8, 1.26, 1.1, 3.2, 4.7], "bonds_at_the_saddle": "C–H 1.84 Å", "log10_prefactor": 14.3}, {"step": "CO* → CO(g)", "times": "6", "rev-vdW-DF2": [1.77, 1.77, -2.3, 0.8, 3.0], "r²SCAN+rVV10": [1.87, 1.87, -3.4, -0.1, 2.2], "optB88-vdW": [1.72, 1.72, -1.7, 1.3, 3.4], "RPBE": [1.4, 1.4, 1.7, 4.1, 5.7], "log10_prefactor": 16.4}, {"step": "2 H* → H2*", "rev-vdW-DF2": [0.1, 0.2, 10.9, 11.2, 11.5], "r²SCAN+rVV10": [0.07, 0.17, 11.2, 11.5, 11.7], "optB88-vdW": [0.12, 0.24, 10.4, 10.8, 11.2], "RPBE": [0.05, 0.16, 11.3, 11.6, 11.8], "bonds_at_the_saddle": "H–H 1.32 Å", "log10_prefactor": 12.9}, {"step": "H2* → H2(g)", "rev-vdW-DF2": [0.35, 0.35, 11.5, 12.1, 12.4], "r²SCAN+rVV10": [0.48, 0.48, 10.1, 10.9, 11.4], "optB88-vdW": [0.26, 0.26, 12.5, 12.8, 13.1], "RPBE": [0.13, 0.13, 13.0, 13.1, 13.1], "log10_prefactor": 15.1}]}, {"dose": "SiHCl3", "sum": "2 Ru2Si3(s) + 2 Ru(CH3C(CH)C(CH2)CH3)* + 3 SiHCl3(g) → 6 RuSi(s) + 3 SiCl2* + 6 C2H2(g) + 3 H2(g) + 3 HCl(g)", "steps": [{"step": "Ru(CH3C(CH)C(CH2)CH3)* → Ru* + CH3C(CH)C(CH2)CH3*", "times": "2", "note": "Its top isn't a converged saddle, but is held where a learned potential's was.", "rev-vdW-DF2": [0.93, 1.76, -6.6, -3.3, -1.0], "r²SCAN+rVV10": [0.81, 1.77, -6.7, -3.4, -1.1], "optB88-vdW": [0.9, 1.56, -4.5, -1.6, 0.5], "RPBE": [1.2, 1.85, -7.6, -4.1, -1.7], "log10_prefactor": 12.2}, {"step": "CH3C(CH)C(CH2)CH3* → CH3C(C)C(CH2)CH3* + H*", "times": "2", "rev-vdW-DF2": [0.23, 0.61, 9.3, 10.2, 10.8], "r²SCAN+rVV10": [0.21, 0.59, 9.5, 10.3, 11.0], "optB88-vdW": [0.17, 0.65, 8.8, 9.8, 10.5], "RPBE": [0.29, 0.68, 8.5, 9.6, 10.3], "bonds_at_the_saddle": "C–H 1.62 Å", "log10_prefactor": 15.5}, {"step": "CH3C(C)C(CH2)CH3* → CH3C(C)C(CH)CH3* + H*", "times": "2", "rev-vdW-DF2": [0.3, 0.7, 7.1, 8.2, 9.0], "r²SCAN+rVV10": [0.19, 0.72, 7.0, 8.1, 8.9], "optB88-vdW": [0.49, 0.86, 5.4, 6.8, 7.9], "RPBE": [0.53, 0.74, 6.7, 7.9, 8.8], "bonds_at_the_saddle": "C–H 1.65 Å", "log10_prefactor": 14.4}, {"step": "CH3C(C)C(CH)CH3* → CH3C(C)C(C)CH3* + H*", "times": "2", "rev-vdW-DF2": [0.0, 0.35, 10.4, 10.9, 11.3], "r²SCAN+rVV10": [0.04, 0.4, 9.9, 10.5, 10.9], "optB88-vdW": [0.02, 0.4, 9.9, 10.5, 10.9], "RPBE": [0.04, 0.41, 9.8, 10.4, 10.9], "bonds_at_the_saddle": "C–H 1.65 Å", "log10_prefactor": 14.0}, {"step": "CH3C(C)C(C)CH3* → 2 CH3CC*", "times": "2", "rev-vdW-DF2": [0.95, 1.86, -4.9, -1.5, 0.9], "r²SCAN+rVV10": [0.96, 1.98, -6.2, -2.6, 0.0], "optB88-vdW": [0.97, 1.82, -4.4, -1.1, 1.2], "RPBE": [0.78, 1.8, -4.3, -1.0, 1.3], "bonds_at_the_saddle": "C–C 2.36 Å", "log10_prefactor": 14.9}, {"step": "SiHCl3(g) → SiHCl3*", "times": "3", "rev-vdW-DF2": [-0.39, 0.0, 4.8, 4.8, 4.6], "r²SCAN+rVV10": [-0.52, 0.0, 4.8, 4.8, 4.8], "optB88-vdW": [-0.43, 0.0, 4.8, 4.8, 4.8], "RPBE": [0.53, 0.53, -4.4, -3.2, -2.3]}, {"step": "SiHCl3* → SiCl3* + H*, with no saddle by assumption", "times": "3", "note": "Many starts of SiHCl3* fell apart as they relaxed on the learned potential PET-MAD, so the simulation lets it split and rejoin with no saddle, beside any path that has one. DFT didn't test that.", "reaction_energy_eV": {"rev-vdW-DF2": -1.3, "r²SCAN+rVV10": -1.28, "optB88-vdW": -1.22, "RPBE": -1.13}}, {"step": "SiCl3* → SiCl2* + Cl*", "times": "3", "rev-vdW-DF2": [0.38, 0.8, 4.7, 6.2, 7.2], "r²SCAN+rVV10": [0.47, 0.9, 3.7, 5.3, 6.5], "optB88-vdW": [0.44, 0.8, 4.7, 6.2, 7.3], "RPBE": [0.43, 0.81, 4.7, 6.2, 7.2], "bonds_at_the_saddle": "Si–Cl 4.38 Å", "log10_prefactor": 13.2}, {"step": "CH3CC* → CH2CC* + H*", "times": "4", "rev-vdW-DF2": [0.5, 1.27, 0.4, 2.5, 3.9], "r²SCAN+rVV10": [0.56, 1.37, -0.7, 1.6, 3.2], "optB88-vdW": [0.47, 1.31, 0.0, 2.1, 3.6], "RPBE": [0.55, 1.43, -1.3, 1.1, 2.7], "bonds_at_the_saddle": "C–H 1.63 Å", "log10_prefactor": 13.6}, {"step": "CH2CC* → CH2C* + C*", "times": "4", "rev-vdW-DF2": [0.08, 1.48, -3.0, -0.3, 1.6], "r²SCAN+rVV10": [-0.04, 1.4, -2.2, 0.3, 2.1], "optB88-vdW": [0.13, 1.59, -4.2, -1.3, 0.7], "RPBE": [0.53, 1.86, -7.1, -3.7, -1.3], "bonds_at_the_saddle": "C–C 1.83 Å", "log10_prefactor": 12.6}, {"step": "CH2C* → CHC* + H*", "times": "4", "rev-vdW-DF2": [0.85, 1.44, -0.5, 2.0, 3.7], "r²SCAN+rVV10": [0.84, 1.44, -0.5, 2.0, 3.7], "optB88-vdW": [0.92, 1.54, -1.6, 1.1, 2.9], "RPBE": [0.91, 1.51, -1.3, 1.3, 3.2], "bonds_at_the_saddle": "C–H 1.62 Å", "log10_prefactor": 14.6}, {"step": "Cl* + H* → HCl*", "times": "3", "rev-vdW-DF2": [0.74, 0.8, 4.9, 6.3, 7.3], "r²SCAN+rVV10": [0.75, 0.88, 4.0, 5.6, 6.6], "optB88-vdW": [0.72, 0.8, 4.8, 6.2, 7.2], "RPBE": [0.59, 0.74, 5.5, 6.8, 7.7], "bonds_at_the_saddle": "Cl–H 1.51 Å", "log10_prefactor": 13.3}, {"step": "HCl* → HCl(g)", "times": "3", "rev-vdW-DF2": [0.25, 0.25, 11.9, 12.2, 12.4], "r²SCAN+rVV10": [0.33, 0.33, 11.1, 11.6, 11.9], "optB88-vdW": [0.25, 0.25, 11.9, 12.2, 12.4], "RPBE": [-0.18, 0.0, 13.0, 13.1, 13.1], "log10_prefactor": 14.5}, {"step": "C* + H* → CH*", "times": "2", "rev-vdW-DF2": [-0.42, 0.66, 6.1, 7.3, 8.1], "r²SCAN+rVV10": [-0.34, 0.83, 4.3, 5.8, 6.9], "optB88-vdW": [-0.44, 0.55, 7.2, 8.2, 9.0], "RPBE": [-0.61, 0.58, 6.9, 8.0, 8.7], "bonds_at_the_saddle": "C–H 1.75 Å", "log10_prefactor": 13.1}, {"step": "CH* + C* → CHC*", "times": "2", "rev-vdW-DF2": [-0.48, 1.02, 2.3, 4.2, 5.5], "r²SCAN+rVV10": [-0.46, 1.08, 1.7, 3.7, 5.1], "optB88-vdW": [-0.44, 1.07, 1.8, 3.8, 5.2], "RPBE": [-0.8, 0.95, 3.0, 4.8, 6.0], "bonds_at_the_saddle": "C–C 1.97 Å", "log10_prefactor": 13.2}, {"step": "CHC* + H* → C2H2*", "times": "6", "rev-vdW-DF2": [-0.38, 0.8, 4.3, 5.7, 6.8], "r²SCAN+rVV10": [-0.42, 0.88, 3.4, 5.0, 6.2], "optB88-vdW": [-0.45, 0.82, 4.1, 5.6, 6.6], "RPBE": [-0.46, 0.81, 4.2, 5.7, 6.7], "bonds_at_the_saddle": "C–H 1.57 Å", "log10_prefactor": 12.8}, {"step": "C2H2* → C2H2(g)", "times": "6", "rev-vdW-DF2": [1.87, 1.87, -1.9, 1.5, 3.8], "r²SCAN+rVV10": [2.08, 2.08, -4.2, -0.4, 2.2], "optB88-vdW": [1.77, 1.77, -0.8, 2.3, 4.5], "RPBE": [1.11, 1.11, 6.2, 8.1, 9.5], "log10_prefactor": 17.9}, {"step": "2 H* → H2*", "times": "3", "values": "as above"}, {"step": "H2* → H2(g)", "times": "3", "values": "as above"}, {"step": "Ru* → Ru(s)", "times": "2", "reaction_energy_eV": {"rev-vdW-DF2": -1.86, "r²SCAN+rVV10": -1.65, "optB88-vdW": -1.77, "RPBE": -1.63}}, {"step": "Ru2Si3(s) → 2 RuSi(s) + Si*", "times": "3", "reaction_energy_eV": {"rev-vdW-DF2": 0.74, "r²SCAN+rVV10": 0.75, "optB88-vdW": 0.87, "RPBE": 0.83}}, {"step": "2/3 Ru(s) + Si* → 1/3 Ru2Si3(s)", "times": "3", "reaction_energy_eV": {"rev-vdW-DF2": -1.12, "r²SCAN+rVV10": -1.31, "optB88-vdW": -1.09, "RPBE": -1.26}}]}, {"dose": "H2", "sum": "6 RuSi(s) + 3 SiCl2* + 3 H2(g) → 3 Ru2Si3(s) + 6 HCl(g)", "steps": [{"step": "SiCl2* → SiCl* + Cl*", "times": "3", "rev-vdW-DF2": [0.42, 0.55, 6.7, 7.8, 8.5], "r²SCAN+rVV10": [0.42, 0.59, 6.4, 7.5, 8.2], "optB88-vdW": [0.49, 0.58, 6.4, 7.5, 8.2], "RPBE": [0.52, 0.65, 5.6, 6.9, 7.7], "bonds_at_the_saddle": "Si–Cl 2.58 Å", "log10_prefactor": 12.6}, {"step": "H2(g) → H2*", "times": "3", "rev-vdW-DF2": [-0.35, 0.0, 5.8, 5.7, 5.7], "r²SCAN+rVV10": [-0.48, 0.0, 5.8, 5.7, 5.7], "optB88-vdW": [-0.26, 0.0, 5.8, 5.7, 5.7], "RPBE": [-0.13, 0.0, 4.9, 4.8, 4.8]}, {"step": "SiCl* → Cl* + Si*", "times": "3", "rev-vdW-DF2": [0.71, 0.82, 3.9, 5.4, 6.5], "r²SCAN+rVV10": [0.86, 0.99, 2.1, 4.0, 5.2], "optB88-vdW": [0.72, 0.79, 4.2, 5.7, 6.7], "RPBE": [1.0, 1.05, 1.4, 3.4, 4.7], "bonds_at_the_saddle": "Si–Cl 2.49 Å", "log10_prefactor": 12.6}, {"step": "2 RuSi(s) + Si* → Ru2Si3(s)", "times": "3", "reaction_energy_eV": {"rev-vdW-DF2": -0.74, "r²SCAN+rVV10": -0.75, "optB88-vdW": -0.87, "RPBE": -0.83}}, {"step": "H2* → 2 H*", "times": "3", "rev-vdW-DF2": [-0.1, 0.09, 12.7, 12.8, 12.8], "r²SCAN+rVV10": [-0.07, 0.09, 12.7, 12.8, 12.8], "optB88-vdW": [-0.12, 0.12, 12.4, 12.5, 12.6], "RPBE": [-0.05, 0.1, 12.6, 12.7, 12.8], "bonds_at_the_saddle": "H–H 1.32 Å", "log10_prefactor": 13.6}, {"step": "Cl* + H* → HCl*", "times": "6", "values": "as above"}, {"step": "HCl* → HCl(g)", "times": "6", "values": "as above"}]}]}, "competing_reactions": {"fastest_steps_of_each_reactant_and_ligand": {"Ru(dmbd)(CO)3*": [{"step": "Ru(dmbd)(CO)3* → Ru(dmbd)(CO)2* + CO*", "values": "as above"}, {"step": "Ru(dmbd)(CO)3* → Ru(dmbd)(CO)3(g)", "rev-vdW-DF2": [0.8, 0.8, 9.4, 10.8, 11.8], "r²SCAN+rVV10": [1.0, 1.0, 7.3, 9.1, 10.3], "optB88-vdW": [0.89, 0.89, 8.5, 10.1, 11.1], "RPBE": [-0.55, 0.0, 13.0, 13.1, 13.1], "log10_prefactor": 17.9}, {"step": "Ru(dmbd)(CO)3* → Ru(CO)3* + dmbd*", "note": "Its top isn't a converged saddle, but is held where a learned potential's was.", "rev-vdW-DF2": [-1.8, 0.61, 5.1, 6.3, 7.1], "r²SCAN+rVV10": [-1.83, 0.54, 5.8, 6.9, 7.6], "optB88-vdW": [-1.61, 0.56, 5.7, 6.7, 7.5], "RPBE": [-0.85, 0.79, 3.2, 4.7, 5.7], "log10_prefactor": 11.7}], "SiHCl3*": [{"step": "SiHCl3* → SiHCl3(g)", "rev-vdW-DF2": [0.39, 0.39, 12.4, 13.0, 13.1], "r²SCAN+rVV10": [0.52, 0.52, 11.0, 11.8, 12.3], "optB88-vdW": [0.43, 0.43, 12.1, 12.7, 13.0], "RPBE": [-0.53, 0.0, 13.0, 13.1, 13.1], "log10_prefactor": 16.4}, {"step": "SiHCl3* → SiCl3* + H*", "note": "Its top isn't a converged saddle, but is held where a learned potential's was.", "rev-vdW-DF2": [-1.3, 0.03, 11.9, 11.9, 12.0], "r²SCAN+rVV10": [-1.28, 0.07, 11.5, 11.6, 11.7], "optB88-vdW": [-1.22, 0.0, 12.2, 12.2, 12.2], "RPBE": [-1.13, 0.0, 13.0, 13.1, 13.1], "log10_prefactor": 12.2}, {"step": "SiHCl3* → SiHCl2* + Cl*", "note": "Its top is the highest of several saddles.", "rev-vdW-DF2": [-1.06, 0.62, 5.7, 6.9, 7.7], "r²SCAN+rVV10": [-1.02, 0.69, 5.0, 6.3, 7.2], "optB88-vdW": [-0.92, 0.66, 5.3, 6.5, 7.4], "RPBE": [-0.87, 0.96, 2.1, 3.9, 5.1], "bonds_at_the_saddle": "Cl–Si 2.15 Å", "log10_prefactor": 12.3}], "H2*": [{"step": "H2* → 2 H*", "values": "as above"}, {"step": "H2* → H2(g)", "values": "as above"}], "dmbd*": [{"step": "dmbd* → CH3C(CH2)C(CH2)CH2* + H*", "rev-vdW-DF2": [0.6, 0.89, 5.4, 6.7, 7.7], "r²SCAN+rVV10": [0.63, 0.95, 4.7, 6.2, 7.3], "optB88-vdW": [0.6, 0.88, 5.5, 6.9, 7.8], "RPBE": [0.74, 0.92, 5.1, 6.5, 7.5], "bonds_at_the_saddle": "C–H 1.70 Å", "log10_prefactor": 14.6}, {"step": "dmbd* → dmbd(g)", "rev-vdW-DF2": [1.52, 1.52, 3.4, 6.0, 7.9], "r²SCAN+rVV10": [1.63, 1.63, 2.1, 5.0, 7.0], "optB88-vdW": [1.41, 1.41, 4.5, 6.9, 8.7], "RPBE": [-0.1, 0.0, 13.0, 13.1, 13.1], "log10_prefactor": 19.4}, {"step": "dmbd* → CH3C(CH)C(CH2)CH3* + H*", "rev-vdW-DF2": [0.41, 1.22, 1.5, 3.5, 4.9], "r²SCAN+rVV10": [0.42, 1.27, 1.0, 3.1, 4.5], "optB88-vdW": [0.44, 1.29, 0.7, 2.9, 4.4], "RPBE": [0.47, 1.36, 0.0, 2.3, 3.9], "bonds_at_the_saddle": "C–H 1.78 Å", "log10_prefactor": 14.2}], "CO*": [{"step": "CO* → CO(g)", "values": "as above"}, {"step": "CO* → C* + O*", "rev-vdW-DF2": [0.97, 2.82, -17.4, -12.3, -8.6], "r²SCAN+rVV10": [0.8, 2.87, -17.9, -12.6, -9.0], "optB88-vdW": [0.95, 2.78, -16.9, -11.9, -8.3], "RPBE": [1.68, 3.33, -22.9, -16.8, -12.5], "bonds_at_the_saddle": "C–O 1.84 Å", "log10_prefactor": 12.5}]}, "the_precursor_alone": {"about": "One dose and purge of the precursor on the clean face at 400 °C, in rev-vdW-DF2's simulation.", "gases_given_off_less_taken_up_per_nm2": {"CO(g)": 8.4, "H2(g)": 4.4, "Ru(dmbd)(CO)3(g)": -2.8, "C2H2(g)": 0.23, "CH3CCH(g)": 0.049}, "left_on_each_nm2": {"CH2CC*": 1.9, "Ru(CH3C(CH)C(CH2)CH3)*": 1.2, "Ru(CH3C(CH2)C(CH2)CH2)*": 0.45, "C2*": 0.3}, "one_of_its_routes": "Ru(dmbd)(CO)3(g) → Ru(CH3C(CH)C(CH2)CH3)* + 3 CO(g) + 1/2 H2(g)", "steps": [{"step": "Ru(dmbd)(CO)3(g) → Ru(dmbd)(CO)3*", "values": "as above"}, {"step": "Ru(dmbd)(CO)3* → Ru(dmbd)(CO)2* + CO*", "values": "as above"}, {"step": "Ru(dmbd)(CO)2* → Ru(dmbd)(CO)* + CO*", "values": "as above"}, {"step": "Ru(dmbd)(CO)* → Ru(dmbd)* + CO*", "values": "as above"}, {"step": "Ru(dmbd)* → Ru(CH3C(CH)C(CH2)CH3)* + H*", "values": "as above"}, {"step": "CO* → CO(g)", "times": "3", "values": "as above"}, {"step": "2 H* → H2*", "times": "1/2", "values": "as above"}, {"step": "H2* → H2(g)", "times": "1/2", "values": "as above"}]}, "by_thermodynamics": {"about": "Each reactant's most favourable overall reaction by itself or with the film, whatever its rate, among the calculated solids and this network's gases, by rev-vdW-DF2's free energy at 300 °C.", "Ru(dmbd)(CO)3": {"reaction": "3/2 RuSi(s) + Ru(dmbd)(CO)3(g) → 3/2 SiO2(s) + 5/2 Ru(s) + 13/2 C(s) + 5/2 CH4(g)", "electronic energy, and free energy at 200, 300 and 400 °C with each gas at 1 bar, in eV": {"rev-vdW-DF2": [-8.8, -8.98, -9.01, -9.02], "r²SCAN+rVV10": [-9.41, -9.59, -9.62, -9.63], "optB88-vdW": [-9.35, -9.54, -9.56, -9.57], "RPBE": [-6.71, -6.89, -6.92, -6.93]}, "agreement": "The functionals agree on the sign at 300 °C, where they differ by up to 2.70 eV, or 31% of its mean size."}, "SiHCl3": {"reaction": "1/2 RuSi(s) + SiHCl3(g) → 1/4 Ru2Si3(s) + 3/4 SiCl4(g) + 1/2 H2(g)", "electronic energy, and free energy at 200, 300 and 400 °C with each gas at 1 bar, in eV": {"rev-vdW-DF2": [-0.15, -0.22, -0.23, -0.24], "r²SCAN+rVV10": [-0.12, -0.19, -0.2, -0.21], "optB88-vdW": [-0.15, -0.21, -0.22, -0.23], "RPBE": [-0.06, -0.13, -0.13, -0.14]}, "agreement": "The functionals agree on the sign at 300 °C, where they differ by up to 0.10 eV, or 51% of its mean size."}, "H2": "none"}, "decomposition_in_the_gas": {"method": "Single points in Gaussian bases in our DFT code, on PBE0-D3(BJ) structures, for the single steps that a search with the learned potential OrbMol-v2 found likeliest. Saddles have transition-state theory's rates, and bonds that break without one a ceiling, from rejoining at every collision. The rates are for 10 Pa of the vapour in 100 Pa of N2, and are forward ones alone, so less is lost where the products rejoin. Surfaces, chains and routes of several steps aren't counted, and can be far faster. Against 5 measured rates of silanes' and aluminium alkyls' eliminations at high pressure, the rates were off by a mean factor of 18.1 in ωB97M-V, 19.8 in PBE0-D3(BJ) and 86.0 in r²SCAN-D4. As free-energy barriers, in ωB97M-V, 8 differences between them of over 0.2 eV (0.68 on average) were 29% off, and 100% had the right sign. So ωB97M-V missed our pass mark (tenfold, with differences under 50% off and 85% right in sign). No transition metal's rate was checked, nor the slowing at low pressure. These rates aren't in the simulation.", "Ru(dmbd)(CO)3": {"fastest_at_400_°C": "Ru(dmbd)(CO)3 → Ru(dmbd)(CO)2 + CO", "log10 of a ceiling on the calculated channels' forward rate per second at 200, 300 and 400 °C": {"ωB97M-V": [0.7, 3.8, 5.8], "PBE0-D3(BJ)": [-1.4, 2.1, 4.5], "r²SCAN-D4": [-1.9, 1.7, 4.2], "ωB97M(2)": [-1.0, 2.4, 4.8], "CCSD(T)": [0.2, 3.4, 5.5]}}, "SiHCl3": {"fastest_at_400_°C": "SiHCl3 → SiCl2 + HCl", "log10 of the calculated channels' forward rate per second at 200, 300 and 400 °C": {"ωB97M-V": [-18.0, -12.5, -8.6], "PBE0-D3(BJ)": [-16.2, -11.0, -7.4], "r²SCAN-D4": [-15.6, -10.5, -7.0], "ωB97M(2)": [-18.8, -13.1, -9.2], "CCSD(T)": [-18.4, -12.8, -8.9]}}, "H2": {"fastest_at_400_°C": "H2 → 2 H", "log10 of a ceiling on the calculated channels' forward rate per second at 200, 300 and 400 °C": {"ωB97M-V": [-39.8, -31.6, -25.8], "PBE0-D3(BJ)": [-38.0, -30.1, -24.5], "r²SCAN-D4": [-39.4, -31.3, -25.6], "ωB97M(2)": [-39.8, -31.6, -25.8], "CCSD(T)": [-40.2, -31.9, -26.1]}}}}, "simulated_growth": {"about": "Simulated every 25 °C. Growth is the metal's atoms a nm² in the last cycle, and counts from 0.15. It's unlimited, as in chemical vapour deposition, if it's over 30 or if a dose of the precursor by itself still deposits over a quarter as much after 200 to 1,900 s of it, on the shared steps, which lack any traps or routes that this cycle's add. That deposit may then still be changing, by tenfold or more. What one reactant deposits otherwise is named at about that share, and etching is a net loss of the metal. Such rates assume an endless supply of gas. Self-limited growth needn't be saturated, since the cycle may clear the residues that stop a reactant by itself. A window is where growth is self-limited, the metal's share of the deposit is within 9 at.% of the film's, the precursor doesn't go on depositing with its residues, and no foreign solid is named. One is named only if it's favoured at the end of every dose (in unlimited growth, of the precursor's), among the elements and the incomplete set of compounds, nearly all binary, that were calculated. The face also has to hold over one atom a nm² of each of its foreign elements, even if only in whole ligands, so a solid may be favoured within a window too. Of several, the one that gains most for each of its atoms is named, though another may be more stable. Here the precursor by itself gets up to 2,900 s, which end in up to 600 doses of 2 s. All four functionals put every checked deposition from a halide, a carbonyl or RuO4 too far uphill, by about half of its enthalpy's mean size, so a lack of growth, or etching, may be false even where they agree.", "doubt": "Any metal from the precursor by itself grows at this compound face's rates, though it would soon cover the face, so such growth may be false. The precursor's carbon has no sink in the model's main runs, so any that stays shuts the face, and limits the growth by assumption. A lack of deposition by the precursor alone, or a window's upper end, is therefore no sign that it's stable. In the other limit, if its carbon can also become graphite with no barrier, which may be too easy, the precursor alone first goes on depositing at 375 °C in rev-vdW-DF2. Only bare C atoms and chains become graphite, so any other fragments can jam the face, and delay that by over 100 K. In rev-vdW-DF2 at 250 to 375 °C a dose converts or removes nearly all of the main solid in the one layer within reach, so with a deeper reach it might go on.", "rev-vdW-DF2": {"outcomes": {"50 to 100 °C": "no growth of RuSi, with solid SiO2 favoured", "125 to 150 °C": "no growth of RuSi", "175 to 225 °C": "no growth of RuSi, with solid C favoured", "250 to 300 °C": "no growth of RuSi, with solid C favoured; a dose converts or removes nearly all of the main solid within reach, so the amounts may depend on that assumed depth", "325 °C": "self-limited growth, off the film's composition, with solid C favoured; a dose converts or removes nearly all of the main solid within reach, so the amounts may depend on that assumed depth", "350 to 375 °C": "self-limited growth, with solid C favoured; a dose converts or removes nearly all of the main solid within reach, so the amounts may depend on that assumed depth", "400 °C": "self-limited growth, with solid C favoured", "425 to 475 °C": "self-limited growth", "500 °C": "self-limited growth; the precursor by itself deposits more if its residues can form RuC (which is unstable to its elements at 300 °C, and so stands for an impure film)", "525 to 650 °C": "unlimited growth, with solid C favoured; the precursor by itself deposits more if its residues can form RuC (which is unstable to its elements at 300 °C, and so stands for an impure film)"}, "°C": [100, 150, 200, 250, 300, 350, 400], "Ru in a cycle": [0, 0, 0, 0, 0.043, 0.45, 2.3], "Si in a cycle": [0, 0, 0, 0, 0.064, 0.63, 2.6], "Ru from the precursor alone, with no sink for its carbon": [0, 0, 0, 0, 0, 0, 0], "Ru from the precursor alone, if its residues can form solids, and its carbon graphite, with no barrier": [0, 0, 0, 0, 0, 0.0092, 1.0], "C left in broken ligands by its first dose": [0.0064, 3.1, 16, 16, 16, 16, 16], "at_300_°C_where_the_cycles_give_no_growth": {"left_on_each_nm2": {"Ru(CH3C(CH)C(CH2)CH3)*": 2.2, "Ru(CH3C(CH2)C(CH2)CH2)*": 0.45, "Si*": 0.12}, "most_limiting_step": "Ru(CH3C(CH)C(CH2)CH3)* → Ru* + CH3C(CH)C(CH2)CH3*, in the dose and purge of SiHCl3. Its barrier on the bare face is 1.76 eV. Made ten times faster both ways, it raises the growth a few cycles later from 0.043 to 0.26, the most of 22 tried that pile up no residue. Over the last 20 of 200 more cycles the mean growth is 0.26 with that haste, and 0.043 without. It makes a bare adatom, which real growth may not need."}}, "r²SCAN+rVV10": {"outcomes": {"50 to 100 °C": "no growth of RuSi, with solid SiO2 favoured", "125 to 200 °C": "no growth of RuSi", "225 to 325 °C": "no growth of RuSi, with solid C favoured", "350 to 400 °C": "self-limited growth, with solid SiC favoured; a dose converts or removes nearly all of the main solid within reach, so the amounts may depend on that assumed depth", "425 °C": "self-limited growth; a dose converts or removes nearly all of the main solid within reach, so the amounts may depend on that assumed depth; the precursor by itself deposits more if its residues can form RuC (which is unstable to its elements at 300 °C, and so stands for an impure film)", "450 °C": "unlimited growth, with solid C favoured; a dose converts or removes nearly all of the main solid within reach, so the amounts may depend on that assumed depth; the precursor by itself deposits more if its residues can form RuC (which is unstable to its elements at 300 °C, and so stands for an impure film)", "475 to 650 °C": "unlimited growth, with solid C favoured; the precursor by itself deposits more if its residues can form RuC (which is unstable to its elements at 300 °C, and so stands for an impure film)"}, "°C": [100, 150, 200, 250, 300, 350, 400], "Ru in a cycle": [0, 0, 0, 0, 0.035, 0.44, 2.3], "Si in a cycle": [0, 0, 0, 0, 0.052, 0.63, 2.8], "Ru from the precursor alone, with no sink for its carbon": [0, 0, 0, 0, 0, 0, 0], "Ru from the precursor alone, if its residues can form solids, and its carbon graphite, with no barrier": [0, 0, 0, 0, 0, 0.021, 0.84], "C left in broken ligands by its first dose": [0, 0.63, 11, 16, 16, 16, 16], "at_325_°C_where_the_cycles_give_no_growth": {"left_on_each_nm2": {"Ru(CH3C(CH)C(CH2)CH3)*": 1.3, "Ru(CH3C(CH2)C(CH2)CH2)*": 1.2, "Si*": 0.56}, "most_limiting_step": "Ru(CH3C(CH)C(CH2)CH3)* → Ru* + CH3C(CH)C(CH2)CH3*, in the dose and purge of SiHCl3. Its barrier on the bare face is 1.77 eV. Made ten times faster both ways, it raises the growth a few cycles later from 0.14 to 0.71, the most of 24 tried that pile up no residue. Over the last 20 of 200 more cycles the mean growth is 0.71 with that haste, and 0.14 without. It makes a bare adatom, which real growth may not need."}}, "optB88-vdW": {"outcomes": {"50 to 125 °C": "no growth of RuSi", "150 to 225 °C": "no growth of RuSi, with solid C favoured", "250 °C": "no growth of RuSi, with solid C favoured; a dose converts or removes nearly all of the main solid within reach, so the amounts may depend on that assumed depth", "275 to 325 °C": "self-limited growth, with solid C favoured; a dose converts or removes nearly all of the main solid within reach, so the amounts may depend on that assumed depth", "350 °C": "self-limited growth; a dose converts or removes nearly all of the main solid within reach, so the amounts may depend on that assumed depth", "375 to 650 °C": "self-limited growth, off the film's composition"}, "°C": [100, 150, 200, 250, 300, 350, 400], "Ru in a cycle": [0, 0, 0, 0.1, 0.92, 2.8, 3.2], "Si in a cycle": [0, 0, 0, 0.15, 1.0, 2.7, 0.78], "Ru from the precursor alone, with no sink for its carbon": [0, 0, 0, 0, 0, 0, 0], "Ru from the precursor alone, if its residues can form solids, and its carbon graphite, with no barrier": [0, 0, 0, 0, 0, 0, 3.2], "still_changing_in_the_last_cycle": "100 °C", "C left in broken ligands by its first dose": [0.02, 2.9, 16, 16, 16, 17, 19], "at_250_°C_where_the_cycles_give_no_growth": {"left_on_each_nm2": {"Ru(CH3C(CH)C(CH2)CH3)*": 1.7, "Ru(CH3C(CH2)C(CH2)CH2)*": 0.9}, "most_limiting_step": "Ru(CH3C(CH)C(CH2)CH3)* → Ru* + CH3C(CH)C(CH2)CH3*, in the dose and purge of SiHCl3. Its barrier on the bare face is 1.56 eV. Made ten times faster both ways, it raises the growth a few cycles later from 0.1 to 0.59, the most of 22 tried that pile up no residue. Over the last 20 of 200 more cycles the mean growth is 0.59 with that haste, and 0.1 without. It makes a bare adatom, which real growth may not need."}}, "RPBE": {"outcomes": {"50 to 650 °C": "no growth of RuSi"}, "°C": [100, 150, 200, 250, 300, 350, 400], "Ru in a cycle": [0, 0, 0, 0, 0, 0, 0], "Si in a cycle": [0, 0, 0, 0, 0, -0.03, -0.1], "Ru from the precursor alone, with no sink for its carbon": [0, 0, 0, 0, 0, 0, 0], "Ru from the precursor alone, if its residues can form solids, and its carbon graphite, with no barrier": [0, 0, 0, 0, 0, 0, 0], "still_changing_in_the_last_cycle": "425 °C", "where_the_film_loses_almost_only_Si,_which_can't_last": "325 to 400 °C", "C left in broken ligands by its first dose": [0, 0, 0, 0, 0, 0, 0], "at_400_°C_where_the_cycles_give_no_growth": {"left_on_each_nm2": {}, "most_limiting_step": "Ru(dmbd)(CO)3* → Ru(dmbd)(CO)2* + CO*, in the dose and purge of Ru(dmbd)(CO)3. Its barrier on the bare face is 0.19 eV. Made ten times faster both ways, it raises the growth a few cycles later from -3.7e-08 to 3.6e-07, the most of 34 tried that pile up no residue. Over the last 20 of 200 more cycles the mean growth is 4.5e-07 with that haste, and 4.5e-08 without."}}, "rev-vdW-DF2, if every adsorbate crowds every other": {"50 to 100 °C": "no growth of RuSi", "125 to 300 °C": "no growth of RuSi, with solid C favoured", "325 °C": "self-limited growth, off the film's composition, with solid C favoured", "350 to 375 °C": "self-limited growth, with solid C favoured", "400 to 425 °C": "unlimited growth, with solid C favoured", "450 to 475 °C": "unlimited growth, with solid C favoured; the precursor by itself deposits more if its residues can form RuC (which is unstable to its elements at 300 °C, and so stands for an impure film)", "500 to 525 °C": "unlimited growth, with solid C favoured", "550 to 650 °C": "unlimited growth, with solid C favoured; the precursor by itself deposits more if its residues can form RuC (which is unstable to its elements at 300 °C, and so stands for an impure film)"}, "rev-vdW-DF2, if a metal atom can join or leave the film with one halogen, as at a kink": {"50 to 100 °C": "no growth of RuSi, with solid SiO2 favoured", "125 to 150 °C": "no growth of RuSi", "175 to 225 °C": "no growth of RuSi, with solid C favoured", "250 to 300 °C": "no growth of RuSi, with solid C favoured; a dose converts or removes nearly all of the main solid within reach, so the amounts may depend on that assumed depth", "325 °C": "self-limited growth, off the film's composition, with solid C favoured; a dose converts or removes nearly all of the main solid within reach, so the amounts may depend on that assumed depth", "350 to 375 °C": "self-limited growth, with solid C favoured; a dose converts or removes nearly all of the main solid within reach, so the amounts may depend on that assumed depth", "400 °C": "self-limited growth, with solid C favoured", "425 to 475 °C": "self-limited growth", "500 °C": "self-limited growth; the precursor by itself deposits more if its residues can form RuC (which is unstable to its elements at 300 °C, and so stands for an impure film)", "525 to 650 °C": "unlimited growth, with solid C favoured; the precursor by itself deposits more if its residues can form RuC (which is unstable to its elements at 300 °C, and so stands for an impure film)"}}, "one_simulated_cycle": {"about": "Cycle 8 of rev-vdW-DF2's simulation at 375 °C, on each nm². Only the largest amounts are given.", "doses": [{"dose": "Ru(dmbd)(CO)3", "gases_given_off_less_taken_up": {"CO(g)": 3.6, "H2(g)": 1.5, "Ru(dmbd)(CO)3(g)": -1.2, "C2H2(g)": 0.072, "CH3CCH(g)": 0.011}, "left_after_its_purge": {"Ru(CH3C(CH)C(CH2)CH3)*": 1.8, "CH2CC*": 0.98, "Ru(CH3C(CH2)C(CH2)CH2)*": 0.45}, "change_in_solids": {"RuSi(s)": 1.3, "Ru2Si3(s)": -0.43}}, {"dose": "SiHCl3", "gases_given_off_less_taken_up": {"SiHCl3(g)": -980, "SiCl2(g)": 720, "HCl(g)": 470, "H2(g)": 260, "SiCl4(g)": 250, "C2H2(g)": 1.5, "CH3CCH(g)": 0.12}, "left_after_its_purge": {"SiCl3*": 1.7, "C2*": 0.98, "Ru(CH3C(CH2)C(CH2)CH2)*": 0.95, "Cl*": 0.92, "Ru(CH3C(CH)C(CH2)CH3)*": 0.86, "SiCl2*": 0.5}, "change_in_solids": {"RuSi(s)": 2.7, "Ru2Si3(s)": -1.1}}, {"dose": "H2", "gases_given_off_less_taken_up": {"HCl(g)": 7.1, "H2(g)": -5.5, "C2H4(g)": 1.0, "dmbd(g)": 0.14, "CH3CHCH2(g)": 0.12, "CH3CCH(g)": 0.082, "CH4(g)": 0.049}, "left_after_its_purge": {"Ru(CH3C(CH2)C(CH2)CH2)*": 0.85, "Ru(CH3C(CH)C(CH2)CH3)*": 0.63, "C2*": 0.19, "C*": 0.07}, "change_in_solids": {"RuSi(s)": -3.5, "Ru2Si3(s)": 1.9}}]}, "simulated_window_up_to_400_°C": {"rev-vdW-DF2": "none", "r²SCAN+rVV10": "none", "optB88-vdW": "350 °C", "RPBE": "none", "agreement": "The functionals disagree on whether there is one.", "rev-vdW-DF2, if every adsorbate crowds every other": "none", "rev-vdW-DF2, if a metal atom can join or leave the film with one halogen, as at a kink": "none", "what the precursor's own deposition leaves of each window if its carbon can also become graphite with no barrier": {"optB88-vdW": "350 °C"}, "self-limited growth, without the window's other conditions": {"rev-vdW-DF2": "325 to 400 °C", "r²SCAN+rVV10": "350 to 400 °C", "optB88-vdW": "275 to 400 °C", "RPBE": "none"}}}